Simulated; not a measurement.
{"series": "the Si 2p line of Si that is bonded to three Si and one H at an interface, from that of the Si there, by the stack", "what_changes": "the stack, and the atom's own place and strain", "about": "These values are gathered from the members' own records, and the series may have further members that aren't given here. A pair of members is compared in the methods that have both. The methods disagree on it if two put it in opposite orders, each by more than any stated margin, and it's otherwise too close to tell if one is within that margin. Signs are counted likewise. A percentage is null where the mean size is within the margin. Agreement between methods doesn't show that they're right.", "quantities": [{"quantity": "its shift, in eV", "methods_and_checks": ["XPS binding energies by ΔSCF in VASP 6.6.1, with plane waves to 420 eV and PAW potentials, in the screened hybrid HSE06, the meta-GGA r²SCAN and the GGA PBEsol, each self-consistent. A binding energy is the total energy with one core electron taken from one atom, less the ground state's, with the atoms held. The valence electrons relax about the hole. The hole is spherical and has no spin, and the other core electrons are frozen, so there are no multiplets, spin–orbit splittings, satellites or widths. The structures were relaxed beforehand in our DFT code's HSE06. The runs have the one k-point (¼, ¼, ¼). The electron leaves the cell, and the hole's periodic images are removed by this study's own solution of Komsa and Pasquarello's model, with the layers' calculated optical permittivities. That leaves a lone hole at its nearest interface, with the thick layer on each side going on for ever, and with any layer of under 8.5 Å between them as it is. No layer has free carriers. Each binding energy is calculated as a difference from the same line in a gas, and put on an absolute scale by the measured Si 2p at 107.3 eV in SiH₄ (as given in Ozaki, arXiv:1607.05544, 2016). A shift uses no measured value. The valence edge of Si is its bulk's, at the layer's middle in the clean stack, in each functional's own bands, and a crystal's includes spin–orbit coupling. Its distance from this cell's last filled level is our DFT code's, with r²SCAN's for PBEsol. A measurement from the Fermi level is higher by that level's height over the edge. Against measurements, this study's HSE06 values (r²SCAN's at metals) were off on average by 0.32 eV (28.4%) in 55 shifts of atoms at interfaces or defects (with the right sign in 50 of the 51 of 0.3 eV or more), 0.33 eV (12.1%) in 16 shifts between layers (with the right sign in 16 of the 16 of 0.3 eV or more) and 0.42 eV (42% of a typical shift of 1 eV) in 38 lines counted from another element's or from a metal's Fermi level. Our marks are 25% with nine right signs in ten for each of the first two groups, and 0.5 eV for the third. By those, the first misses. Without GeO₂'s values, whose miss led us to change Ge's PAW file, the first group was 0.29 eV (26.6%) off, and the first misses. 49 more measured values have no calculated one. A measured peak's assignment to a bonding is itself often inferred, and some were measured on another shell, as Ga's and Ge's 3d. Of the shifts in the first two groups, Si's 36 were 0.20 eV (10.8%) off. As a test of the frozen core, HSE06's shifts between gas molecules were set against all-electron ΔSCF in PySCF: Si 2p was, on average over 5 shifts, 0.26 eV (12%) too large. Each value is one atom's, in one small model, and atoms of one bonding differ by a few tenths of an eV in a glass. The core is frozen but for the hole."], "members": [{"member": "Si100 in a stack of HfO₂ on Si(001), 0.6 Å into the Si from interface 1", "HSE06": 0.0, "r²SCAN": 0.01, "PBEsol": -0.05}, {"member": "Si100 in a stack of SiO₂ on Si(001) (model 3), 0.9 Å into the Si from interface 1", "note": "The disorder of so small a cell leaves a built-in field of about 0.5 V/nm in the film, in HSE06, which shifts its levels with depth.", "HSE06": 0.0, "r²SCAN": 0.02, "PBEsol": -0.04}, {"member": "Si100 in a stack of SiO₂ on squeezed Si(001), 0.9 Å into the Si from interface 1", "note": "The disorder of so small a cell leaves a built-in field of about 0.5 V/nm in the film, in HSE06, which shifts its levels with depth.", "HSE06": 0.04, "r²SCAN": 0.06, "PBEsol": 0.0}, {"member": "Si102 in a stack of SiO₂ on stretched Si(001), 1.0 Å into the Si from interface 1", "note": "The disorder of so small a cell leaves a built-in field of about 0.5 V/nm in the film, in HSE06, which shifts its levels with depth.", "HSE06": -0.02, "r²SCAN": 0.0, "PBEsol": -0.04}, {"member": "Si103 in a stack of HfSiO₄ on Si(001), 0.6 Å into the Si from interface 1", "HSE06": -0.03, "r²SCAN": -0.02, "PBEsol": -0.07}, {"member": "Si112 in a stack of nitrided SiO₂ on Si(110), 0.7 Å into the Si from interface 1", "HSE06": -0.06, "r²SCAN": -0.03, "PBEsol": -0.09}, {"member": "Si116 in a stack of Si₃N₄ on Si(001), 1.3 Å into the Si from interface 1", "HSE06": 0.13, "r²SCAN": 0.12, "PBEsol": 0.07}, {"member": "Si12 in a stack of Si₃N₄ on Si(111), 0.9 Å into the Si from interface 2", "HSE06": 0.17, "r²SCAN": 0.17, "PBEsol": 0.12}, {"member": "Si125 in a stack of SiO₂ on Si(001), 0.9 Å into the Si from interface 1", "HSE06": 0.36, "r²SCAN": 0.37, "PBEsol": 0.29}, {"member": "Si137 in a stack of SiO₂ on Si(111) (model 2), 1.6 Å into the Si from interface 1", "HSE06": 0.11, "r²SCAN": 0.13, "PBEsol": 0.07}, {"member": "Si2 in a stack of Al₂O₃/SiO₂ on Si(001), 0.6 Å into the Si from interface 4", "HSE06": -0.05, "r²SCAN": -0.03, "PBEsol": -0.07}, {"member": "Si2 in a stack of SiO₂ on Si(110), 0.9 Å into the Si from interface 2", "HSE06": -0.25, "r²SCAN": -0.23, "PBEsol": -0.26}, {"member": "Si2 in a stack of Si₄O₅N₂ on Si(001), 1.0 Å into the Si from interface 2", "HSE06": -0.09, "r²SCAN": -0.06, "PBEsol": -0.11}, {"member": "Si4 in a stack of Al-doped HfO₂/SiO₂ on Si(001), 0.6 Å into the Si from interface 4", "HSE06": -0.06, "r²SCAN": -0.04, "PBEsol": -0.09}, {"member": "Si4 in a stack of HfO₂/nitrided SiO₂ on Si(001), 0.5 Å into the Si from interface 4", "HSE06": 0.19, "r²SCAN": 0.19, "PBEsol": 0.13}, {"member": "Si4 in a stack of SiO₂ on Si(001) (model 2), 1.2 Å into the Si from interface 2", "HSE06": -0.01, "r²SCAN": 0.0, "PBEsol": -0.05}, {"member": "Si4 in a stack of SiO₂ on Si(001) (model 4), 0.8 Å into the Si from interface 2", "HSE06": 0.24, "r²SCAN": 0.25, "PBEsol": 0.19}, {"member": "Si5 in a stack of SiO₂ on Si(111), 0.8 Å into the Si from interface 2", "HSE06": 0.05, "r²SCAN": 0.08, "PBEsol": 0.01}, {"member": "Si5 in a stack of nitrided SiO₂ on Si(001), 0.6 Å into the Si from interface 2", "HSE06": 0.15, "r²SCAN": 0.18, "PBEsol": 0.11}, {"member": "Si8 in a stack of Al₂O₃ on Si(001), 0.6 Å into the Si from interface 2", "note": "The disorder of so small a cell leaves a built-in field of about 0.7 V/nm in the film, in HSE06, which shifts its levels with depth.", "HSE06": 0.07, "r²SCAN": 0.09, "PBEsol": 0.03}, {"member": "Si8 in a stack of Si₂N₂O on Si(001), 1.0 Å into the Si from interface 2", "HSE06": 0.17, "r²SCAN": 0.18, "PBEsol": 0.13}, {"member": "Si89 in a stack of La-doped HfO₂/SiO₂ on Si(001), 0.6 Å into the Si from interface 1", "HSE06": 0.01, "r²SCAN": 0.02, "PBEsol": -0.02}, {"member": "Si9 in a stack of SiO₂ on Si(110) (model 2), 2.1 Å into the Si from interface 2", "HSE06": -0.06, "r²SCAN": -0.02, "PBEsol": -0.08}, {"member": "Si92 in a stack of HfO₂/SiO₂ on Si(110), 0.7 Å into the Si from interface 1", "HSE06": -0.02, "r²SCAN": 0.0, "PBEsol": -0.04}, {"member": "Si93 in a stack of HfO₂/SiO₂ on Si(001), 0.5 Å into the Si from interface 1", "HSE06": 0.25, "r²SCAN": 0.26, "PBEsol": 0.2}, {"member": "Si93 in a stack of Hf₀.₅Zr₀.₅O₂/SiO₂ on Si(001), 0.5 Å into the Si from interface 1", "HSE06": 0.25, "r²SCAN": 0.26, "PBEsol": 0.19}, {"member": "Si93 in a stack of ZrO₂/SiO₂ on Si(001), 0.5 Å into the Si from interface 1", "HSE06": 0.25, "r²SCAN": 0.26, "PBEsol": 0.19}, {"member": "Si95 in a stack of HfO₂/SiO₂ on Si(001) (model 2), 0.7 Å into the Si from interface 1", "note": "The disorder of so small a cell leaves a built-in field of about 0.6 V/nm in the film, in HSE06, which shifts its levels with depth.", "HSE06": 0.08, "r²SCAN": 0.09, "PBEsol": 0.04}, {"member": "Si96 in a stack of HfO₂/nitrided SiO₂ on Si(001), 1.0 Å into the Si from interface 1", "HSE06": -0.3, "r²SCAN": -0.28, "PBEsol": -0.31}], "agreement": {"margin": 0.1, "all methods": {"on_each_member's_sign": {"agree": 11, "disagree": 0, "too_close_to_tell": 18}, "on_each_pair's_order": {"agree": 234, "disagree": 0, "too_close_to_tell": 172}}, "r²SCAN against HSE06": {"on_each_member's_sign": {"agree": 13, "disagree": 0, "too_close_to_tell": 16}, "on_each_pair's_order": {"agree": 241, "disagree": 0, "too_close_to_tell": 165}, "mean_difference": 0.0159, "mean_absolute_difference_as_percent_of_the_mean_size": 13.8, "mean_absolute_difference_in_changes_between_members_as_percent_of_their_mean_size": 6.8}, "PBEsol against HSE06": {"on_each_member's_sign": {"agree": 11, "disagree": 0, "too_close_to_tell": 18}, "on_each_pair's_order": {"agree": 237, "disagree": 0, "too_close_to_tell": 169}, "mean_difference": -0.0386, "mean_absolute_difference_as_percent_of_the_mean_size": 32.3, "mean_absolute_difference_in_changes_between_members_as_percent_of_their_mean_size": 10.6}}}]}